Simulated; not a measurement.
{"formula": "KYHP3O10", "space_group": "P-1", "property": "infrared spectrum", "method": {"name": "r²SCAN, from the harmonic vibrations at Γ and the Born charges", "program": "dft", "known_error": "In our tests of r²SCAN on 200 measured infrared and Raman lines of 41 crystals, half of the frequencies were within 1.6% and nine in ten within 7%, soft ones worst, but no intensity was compared with a measurement."}, "notes": ["By symmetry, the optical modes are 48Ag, seen in Raman spectra alone; and 45Au, seen in infrared spectra alone.", "Only a few kinds of bond are examined in naming a mode's motion, so it may also stretch others.", "The lines are at their harmonic, transverse frequencies. Stability away from Γ wasn't calculated. Intensities are areas, averaged over directions and for a mole of the formula as it's written. A relative one has the largest as 100, and is null where symmetry forbids the line. Only the main shares of the kinetic energy are given.", "The remaining notes are on the crystal's structure and ground state.", "The gap in r²SCAN is typically 20 to 30% too narrow, by our tests."], "caution": "Some of these results are doubtful; see the notes after them.", "structure": {"cell": {"a": 6.868, "b": 7.643, "c": 8.529, "alpha": 73.44, "beta": 73.69, "gamma": 82.37}, "sites": [["K", "2i", 0.2047, 0.2155, 0.0402], ["Y", "2i", 0.2244, 0.1279, 0.5112], ["H", "2i", 0.3152, 0.7031, 0.0763], ["P", "2i", 0.1471, 0.536, 0.6357], ["P", "2i", 0.3306, 0.7302, 0.8111], ["P", "2i", 0.3317, 0.8104, 0.3411], ["O", "2i", 0.0441, 0.3462, 0.3405], ["O", "2i", 0.1338, 0.9303, 0.3734], ["O", "2i", 0.1352, 0.334, 0.6718], ["O", "2i", 0.1942, 0.8939, 0.7557], ["O", "2i", 0.2581, 0.6456, 0.0061], ["O", "2i", 0.2825, 0.5609, 0.7514], ["O", "2i", 0.282, 0.6013, 0.4463], ["O", "2i", 0.4175, 0.8066, 0.1606], ["O", "2i", 0.4451, 0.2471, 0.2476], ["O", "2i", 0.469, 0.87, 0.4266]], "relaxed_in": "r²SCAN", "starting_structure": "a calculated one from the Materials Cloud three-dimensional crystals database, as copied in the data set Massive Atomic Diversity"}, "values": {"infrared_active_lines": 45, "strongest_line_cm-1": 2761, "its_intensity_km_per_mol": 4232, "total_intensity_km_per_mol": 14640, "highest_polar_longitudinal_frequency_cm-1": 2836, "lines": [{"frequency_cm-1": 61, "symmetry": "Au", "relative_intensity": 0, "raman_active": false, "kinetic_energy": "K 89%"}, {"frequency_cm-1": 65, "symmetry": "Ag", "relative_intensity": null, "raman_active": true, "kinetic_energy": "K 83%"}, {"frequency_cm-1": 82, "symmetry": "Ag", "relative_intensity": null, "raman_active": true, "kinetic_energy": "O 57%, P 20%"}, {"frequency_cm-1": 93, "symmetry": "Ag", "relative_intensity": null, "raman_active": true, "kinetic_energy": "K 60%, O 26%"}, {"frequency_cm-1": 102, "symmetry": "Ag", "relative_intensity": null, "raman_active": true, "kinetic_energy": "O 42%, K 32%, P 15%"}, {"frequency_cm-1": 105, "symmetry": "Au", "relative_intensity": 0, "raman_active": false, "kinetic_energy": "K 51%, O 38%"}, {"frequency_cm-1": 108, "symmetry": "Au", "relative_intensity": 0, "raman_active": false, "kinetic_energy": "K 50%, O 39%"}, {"frequency_cm-1": 114, "symmetry": "Ag", "relative_intensity": null, "raman_active": true, "kinetic_energy": "O 42%, K 40%"}, {"frequency_cm-1": 123, "symmetry": "Ag", "relative_intensity": null, "raman_active": true, "kinetic_energy": "O 51%, K 19%, P 19%"}, {"frequency_cm-1": 128, "symmetry": "Au", "relative_intensity": 1, "raman_active": false, "kinetic_energy": "O 41%, K 36%, Y 16%"}, {"frequency_cm-1": 134, "symmetry": "Ag", "relative_intensity": null, "raman_active": true, "kinetic_energy": "O 70%, P 17%"}, {"frequency_cm-1": 139, "symmetry": "Ag", "relative_intensity": null, "raman_active": true, "kinetic_energy": "O 43%, K 23%, P 19%"}, {"frequency_cm-1": 143, "symmetry": "Au", "relative_intensity": 0, "raman_active": false, "kinetic_energy": "O 71%"}, {"frequency_cm-1": 152, "symmetry": "Ag", "relative_intensity": null, "raman_active": true, "kinetic_energy": "O 54%, Y 20%, P 15%"}, {"frequency_cm-1": 157, "symmetry": "Au", "relative_intensity": 2, "raman_active": false, "kinetic_energy": "O 54%, K 18%, Y 15%"}, {"frequency_cm-1": 160, "symmetry": "Ag", "relative_intensity": null, "raman_active": true, "kinetic_energy": "O 54%, Y 24%, P 20%"}, {"frequency_cm-1": 164, "symmetry": "Au", "relative_intensity": 0, "raman_active": false, "kinetic_energy": "O 73%"}, {"frequency_cm-1": 174, "symmetry": "Au", "relative_intensity": 0, "raman_active": false, "kinetic_energy": "O 66%, P 20%", "motion": "turns HP₃O₁₀ groups"}, {"frequency_cm-1": 176, "symmetry": "Ag", "relative_intensity": null, "raman_active": true, "kinetic_energy": "O 52%, Y 39%"}, {"frequency_cm-1": 185, "symmetry": "Au", "relative_intensity": 0, "raman_active": false, "kinetic_energy": "O 74%", "motion": "bends HP₃O₁₀ groups"}, {"frequency_cm-1": 192, "symmetry": "Ag", "relative_intensity": null, "raman_active": true, "kinetic_energy": "O 52%, Y 35%"}, {"frequency_cm-1": 195, "symmetry": "Au", "relative_intensity": 3, "raman_active": false, "kinetic_energy": "O 74%, Y 16%", "motion": "bends HP₃O₁₀ groups"}, {"frequency_cm-1": 197, "symmetry": "Ag", "relative_intensity": null, "raman_active": true, "kinetic_energy": "O 68%, P 17%", "motion": "bends HP₃O₁₀ groups"}, {"frequency_cm-1": 202, "symmetry": "Ag", "relative_intensity": null, "raman_active": true, "kinetic_energy": "O 58%, Y 27%"}, {"frequency_cm-1": 208, "symmetry": "Au", "relative_intensity": 2, "raman_active": false, "kinetic_energy": "O 74%", "motion": "bends HP₃O₁₀ groups"}, {"frequency_cm-1": 215, "symmetry": "Au", "relative_intensity": 5, "raman_active": false, "kinetic_energy": "O 48%, Y 44%"}, {"frequency_cm-1": 220, "symmetry": "Ag", "relative_intensity": null, "raman_active": true, "kinetic_energy": "O 60%, Y 36%", "motion": "bends HP₃O₁₀ groups"}, {"frequency_cm-1": 228, "symmetry": "Ag", "relative_intensity": null, "raman_active": true, "kinetic_energy": "O 79%", "motion": "bends HP₃O₁₀ groups"}, {"frequency_cm-1": 233, "symmetry": "Ag", "relative_intensity": null, "raman_active": true, "kinetic_energy": "O 82%", "motion": "bends HP₃O₁₀ groups"}, {"frequency_cm-1": 238, "symmetry": "Au", "relative_intensity": 4, "raman_active": false, "kinetic_energy": "O 64%, Y 28%"}, {"frequency_cm-1": 249, "symmetry": "Au", "relative_intensity": 2, "raman_active": false, "kinetic_energy": "O 70%, Y 20%", "motion": "bends HP₃O₁₀ groups"}, {"frequency_cm-1": 260, "symmetry": "Ag", "relative_intensity": null, "raman_active": true, "kinetic_energy": "O 81%", "motion": "bends HP₃O₁₀ groups"}, {"frequency_cm-1": 262, "symmetry": "Au", "relative_intensity": 2, "raman_active": false, "kinetic_energy": "O 72%, Y 16%", "motion": "bends HP₃O₁₀ groups"}, {"frequency_cm-1": 283, "symmetry": "Au", "relative_intensity": 4, "raman_active": false, "kinetic_energy": "O 77%, P 15%", "motion": "bends HP₃O₁₀ groups"}, {"frequency_cm-1": 293, "symmetry": "Ag", "relative_intensity": null, "raman_active": true, "kinetic_energy": "O 80%, P 18%", "motion": "bends HP₃O₁₀ groups"}, {"frequency_cm-1": 310, "symmetry": "Au", "relative_intensity": 2, "raman_active": false, "kinetic_energy": "O 85%", "motion": "bends HP₃O₁₀ groups"}, {"frequency_cm-1": 314, "symmetry": "Ag", "relative_intensity": null, "raman_active": true, "kinetic_energy": "O 89%", "motion": "bends HP₃O₁₀ groups"}, {"frequency_cm-1": 329, "symmetry": "Ag", "relative_intensity": null, "raman_active": true, "kinetic_energy": "O 87%", "motion": "bends HP₃O₁₀ groups"}, {"frequency_cm-1": 336, "symmetry": "Au", "relative_intensity": 0, "raman_active": false, "kinetic_energy": "O 87%", "motion": "bends HP₃O₁₀ groups"}, {"frequency_cm-1": 348, "symmetry": "Au", "relative_intensity": 4, "raman_active": false, "kinetic_energy": "O 90%", "motion": "bends HP₃O₁₀ groups"}, {"frequency_cm-1": 350, "symmetry": "Ag", "relative_intensity": null, "raman_active": true, "kinetic_energy": "O 90%", "motion": "bends HP₃O₁₀ groups"}, {"frequency_cm-1": 373, "symmetry": "Ag", "relative_intensity": null, "raman_active": true, "kinetic_energy": "O 84%", "motion": "bends HP₃O₁₀ groups"}, {"frequency_cm-1": 382, "symmetry": "Ag", "relative_intensity": null, "raman_active": true, "kinetic_energy": "O 85%", "motion": "bends HP₃O₁₀ groups"}, {"frequency_cm-1": 384, "symmetry": "Au", "relative_intensity": 1, "raman_active": false, "kinetic_energy": "O 82%, P 16%", "motion": "bends HP₃O₁₀ groups"}, {"frequency_cm-1": 390, "symmetry": "Au", "relative_intensity": 0, "raman_active": false, "kinetic_energy": "O 87%", "motion": "bends HP₃O₁₀ groups"}, {"frequency_cm-1": 425, "symmetry": "Au", "relative_intensity": 3, "raman_active": false, "kinetic_energy": "O 90%", "motion": "bends HP₃O₁₀ groups"}, {"frequency_cm-1": 438, "symmetry": "Ag", "relative_intensity": null, "raman_active": true, "kinetic_energy": "O 89%", "motion": "bends HP₃O₁₀ groups"}, {"frequency_cm-1": 481, "symmetry": "Au", "relative_intensity": 1, "raman_active": false, "kinetic_energy": "O 81%, P 18%", "motion": "bends HP₃O₁₀ groups"}, {"frequency_cm-1": 484, "symmetry": "Ag", "relative_intensity": null, "raman_active": true, "kinetic_energy": "O 83%", "motion": "bends HP₃O₁₀ groups"}, {"frequency_cm-1": 503, "symmetry": "Ag", "relative_intensity": null, "raman_active": true, "kinetic_energy": "O 74%, P 25%", "motion": "bends HP₃O₁₀ groups"}, {"frequency_cm-1": 504, "symmetry": "Au", "relative_intensity": 4, "raman_active": false, "kinetic_energy": "O 64%, P 35%", "motion": "bends HP₃O₁₀ groups"}, {"frequency_cm-1": 509, "symmetry": "Au", "relative_intensity": 3, "raman_active": false, "kinetic_energy": "O 82%, P 17%", "motion": "bends HP₃O₁₀ groups"}, {"frequency_cm-1": 514, "symmetry": "Ag", "relative_intensity": null, "raman_active": true, "kinetic_energy": "O 70%, P 28%", "motion": "bends HP₃O₁₀ groups"}, {"frequency_cm-1": 522, "symmetry": "Ag", "relative_intensity": null, "raman_active": true, "kinetic_energy": "O 79%, P 20%", "motion": "bends HP₃O₁₀ groups"}, {"frequency_cm-1": 524, "symmetry": "Au", "relative_intensity": 7, "raman_active": false, "kinetic_energy": "O 80%, P 19%", "motion": "bends HP₃O₁₀ groups"}, {"frequency_cm-1": 533, "symmetry": "Ag", "relative_intensity": null, "raman_active": true, "kinetic_energy": "O 68%, P 30%", "motion": "bends HP₃O₁₀ groups"}, {"frequency_cm-1": 538, "symmetry": "Au", "relative_intensity": 5, "raman_active": false, "kinetic_energy": "O 68%, P 30%", "motion": "bends HP₃O₁₀ groups"}, {"frequency_cm-1": 564, "symmetry": "Au", "relative_intensity": 0, "raman_active": false, "kinetic_energy": "O 81%, P 18%", "motion": "bends HP₃O₁₀ groups"}, {"frequency_cm-1": 566, "symmetry": "Ag", "relative_intensity": null, "raman_active": true, "kinetic_energy": "O 80%, P 19%", "motion": "bends HP₃O₁₀ groups"}, {"frequency_cm-1": 573, "symmetry": "Au", "relative_intensity": 5, "raman_active": false, "kinetic_energy": "O 71%, P 28%", "motion": "bends HP₃O₁₀ groups"}, {"frequency_cm-1": 578, "symmetry": "Ag", "relative_intensity": null, "raman_active": true, "kinetic_energy": "O 73%, P 25%", "motion": "bends HP₃O₁₀ groups"}, {"frequency_cm-1": 601, "symmetry": "Au", "relative_intensity": 0, "raman_active": false, "kinetic_energy": "O 69%, P 30%", "motion": "bends HP₃O₁₀ groups"}, {"frequency_cm-1": 606, "symmetry": "Ag", "relative_intensity": null, "raman_active": true, "kinetic_energy": "O 73%, P 26%", "motion": "bends HP₃O₁₀ groups"}, {"frequency_cm-1": 693, "symmetry": "Au", "relative_intensity": 5, "raman_active": false, "kinetic_energy": "O 57%, P 42%", "motion": "stretches P–O symmetrically"}, {"frequency_cm-1": 707, "symmetry": "Ag", "relative_intensity": null, "raman_active": true, "kinetic_energy": "O 56%, P 43%", "motion": "stretches P–O"}, {"frequency_cm-1": 775, "symmetry": "Au", "relative_intensity": 3, "raman_active": false, "kinetic_energy": "P 52%, O 47%", "motion": "stretches P–O"}, {"frequency_cm-1": 776, "symmetry": "Ag", "relative_intensity": null, "raman_active": true, "kinetic_energy": "P 53%, O 47%", "motion": "stretches P–O"}, {"frequency_cm-1": 885, "symmetry": "Au", "relative_intensity": 7, "raman_active": false, "kinetic_energy": "H 75%, O 21%", "motion": "bends HP₃O₁₀ groups"}, {"frequency_cm-1": 896, "symmetry": "Ag", "relative_intensity": null, "raman_active": true, "kinetic_energy": "H 74%, O 23%", "motion": "bends HP₃O₁₀ groups"}, {"frequency_cm-1": 912, "symmetry": "Ag", "relative_intensity": null, "raman_active": true, "kinetic_energy": "O 64%, H 21%", "motion": "stretches P–O antisymmetrically"}, {"frequency_cm-1": 913, "symmetry": "Au", "relative_intensity": 17, "raman_active": false, "kinetic_energy": "O 65%, H 20%, P 15%", "motion": "stretches P–O antisymmetrically"}, {"frequency_cm-1": 958, "symmetry": "Ag", "relative_intensity": null, "raman_active": true, "kinetic_energy": "O 76%, P 23%", "motion": "stretches P–O"}, {"frequency_cm-1": 968, "symmetry": "Au", "relative_intensity": 12, "raman_active": false, "kinetic_energy": "O 77%, P 22%", "motion": "stretches P–O"}, {"frequency_cm-1": 1004, "symmetry": "Au", "relative_intensity": 12, "raman_active": false, "kinetic_energy": "O 76%, P 23%", "motion": "stretches P–O"}, {"frequency_cm-1": 1016, "symmetry": "Au", "relative_intensity": 17, "raman_active": false, "kinetic_energy": "O 86%", "motion": "stretches P–O"}, {"frequency_cm-1": 1017, "symmetry": "Ag", "relative_intensity": null, "raman_active": true, "kinetic_energy": "O 84%, P 16%", "motion": "stretches P–O"}, {"frequency_cm-1": 1020, "symmetry": "Ag", "relative_intensity": null, "raman_active": true, "kinetic_energy": "O 85%", "motion": "stretches P–O"}, {"frequency_cm-1": 1056, "symmetry": "Au", "relative_intensity": 19, "raman_active": false, "kinetic_energy": "O 68%, P 31%", "motion": "stretches P–O antisymmetrically"}, {"frequency_cm-1": 1078, "symmetry": "Ag", "relative_intensity": null, "raman_active": true, "kinetic_energy": "O 62%, P 37%", "motion": "stretches P–O"}, {"frequency_cm-1": 1086, "symmetry": "Au", "relative_intensity": 19, "raman_active": false, "kinetic_energy": "O 71%, P 29%", "motion": "stretches P–O"}, {"frequency_cm-1": 1089, "symmetry": "Ag", "relative_intensity": null, "raman_active": true, "kinetic_energy": "O 70%, P 30%", "motion": "stretches P–O"}, {"frequency_cm-1": 1123, "symmetry": "Au", "relative_intensity": 7, "raman_active": false, "kinetic_energy": "O 70%, P 29%", "motion": "stretches P–O symmetrically"}, {"frequency_cm-1": 1133, "symmetry": "Ag", "relative_intensity": null, "raman_active": true, "kinetic_energy": "O 71%, P 28%", "motion": "stretches P–O symmetrically"}, {"frequency_cm-1": 1181, "symmetry": "Au", "relative_intensity": 22, "raman_active": false, "kinetic_energy": "O 54%, P 43%", "motion": "stretches P–O antisymmetrically"}, {"frequency_cm-1": 1183, "symmetry": "Ag", "relative_intensity": null, "raman_active": true, "kinetic_energy": "O 55%, P 44%", "motion": "stretches P–O antisymmetrically"}, {"frequency_cm-1": 1194, "symmetry": "Au", "relative_intensity": 18, "raman_active": false, "kinetic_energy": "O 56%, P 44%", "motion": "stretches P–O antisymmetrically"}, {"frequency_cm-1": 1216, "symmetry": "Ag", "relative_intensity": null, "raman_active": true, "kinetic_energy": "O 54%, P 42%", "motion": "stretches P–O antisymmetrically"}, {"frequency_cm-1": 1233, "symmetry": "Ag", "relative_intensity": null, "raman_active": true, "kinetic_energy": "O 55%, P 45%", "motion": "stretches P–O antisymmetrically"}, {"frequency_cm-1": 1258, "symmetry": "Au", "relative_intensity": 17, "raman_active": false, "kinetic_energy": "O 53%, P 43%", "motion": "stretches P–O antisymmetrically"}, {"frequency_cm-1": 1281, "symmetry": "Ag", "relative_intensity": null, "raman_active": true, "kinetic_energy": "H 87%", "motion": "bends HP₃O₁₀ groups"}, {"frequency_cm-1": 1282, "symmetry": "Au", "relative_intensity": 6, "raman_active": false, "kinetic_energy": "H 84%", "motion": "bends HP₃O₁₀ groups"}, {"frequency_cm-1": 2761, "symmetry": "Au", "relative_intensity": 100, "raman_active": false, "kinetic_energy": "H 93%", "motion": "stretches O–H"}, {"frequency_cm-1": 2764, "symmetry": "Ag", "relative_intensity": null, "raman_active": true, "kinetic_energy": "H 93%", "motion": "stretches O–H"}]}, "ground_state": {"method": "r²SCAN", "program": "dft", "energy_above_hull_meV_per_atom": 0, "magnetic_order": "none"}, "notes_on_the_results": {"notes": ["The Born charges, as means over directions and each element's atoms, are 1.25 for K, 3.80 for Y, 0.91 for H, 3.47 for P and −1.64 for O. A line's dipole needn't follow from the mean Born charges, since their principal values run from 0.31 to 2.12 for H and from −3.18 to −0.80 for O.", "A proton lies in a short hydrogen bond, which harmonic vibrations describe poorly."]}, "run_times": {"this_property": ["r²SCAN DFPT Γ-point phonons, permittivity and Born charges with their ground state (32 atoms, 24 k-points, further k-points of its own for the field's response): 86 s on 16 vCPUs (AMD EPYC)."]}}